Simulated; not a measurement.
{"formula": "NiPtTe3", "space_group": "R-3m", "property": "plasma frequency and Fermi velocity", "method": {"name": "r²SCAN+rVV10", "program": "The DFT code and BoltzTraP2 26.3.1", "known_error": "In our tests on 28 metals, its plasma frequencies missed the measured ones by 13% in the median and were mostly too high, most of all in the magnets Fe and FeSn, at 1.7 and 2.6 times the measured."}, "notes": ["BoltzTraP2 interpolated the bands from 786 irreducible k-points. The sums over the Fermi surface are at 300 K, without spin–orbit coupling. The plasma frequency is Drude's, unscreened. All electrons are taken to have one mean free path λ, which isn't calculated. Correlations that make electrons heavier are left out."], "values": {"plasma_frequency_eV": 3.37, "rms_fermi_velocity_1e5_m_per_s": 5.16, "resistivity_times_mean_free_path_1e-16_ohm_m2": 23.4, "lowest_plasma_frequency_eV": 2.09, "highest_plasma_frequency_eV": 3.85, "resistivity_times_mean_free_path_along_best_axis_1e-16_ohm_m2": 18.3, "resistivity_times_mean_free_path_along_worst_axis_1e-16_ohm_m2": 52.5}, "structure": {"cell": {"a": 3.952, "c": 50.874}, "sites": [["Ni", "6c", 0, 0, 0.1563], ["Pt", "6c", 0, 0, 0.0534], ["Te", "6c", 0, 0, 0.252], ["Te", "6c", 0, 0, 0.3594], ["Te", "6c", 0, 0, 0.4683]], "relaxed_in": "r²SCAN+rVV10", "starting_structure": "a calculated one, made by putting other elements into a structure from the Materials Project or the Crystallography Open Database and relaxing it with the learned potential PET-OMat"}, "ground_state": {"method": "r²SCAN+rVV10", "program": "dft", "energy_above_hull_meV_per_atom": 37, "magnetic_order": "none"}, "notes_on_the_results": {"notes": ["The plasma frequency is 3.85 eV in the ab plane and 2.09 along c, with a root mean square of 3.37. On their own k-mesh, these sums have 0.37 states per eV and atom at the Fermi level.", "The resistivity times λ is 18.3 × 10⁻¹⁶ Ω m² in the ab plane and 52.5 along c, with a harmonic mean of 23.4."]}, "run_times": {"this_property": ["r²SCAN+rVV10 single point with band energies, 7 runs (10 atoms, 200 k-points): from 7 s (bands at 40 k-points) to 27 s (bands at 786 k-points) on 16 vCPUs (AMD EPYC), summing to 2.1 min.", "BoltzTraP2, band interpolation and Boltzmann transport, 4 runs (10 atoms): from 3 s (7 bands, 40 irreducible k-points) to 8 s (8 bands, 786 irreducible k-points) on 4 vCPUs (AMD EPYC), summing to 20 s.", "Together these used 35 vCPU-minutes."]}}